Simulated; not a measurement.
{"conductor": "RhAl (CsCl type)", "space_group": "Pm-3m (221)", "shape": "a free-standing wire along [111]", "atoms_in_the_bare_cut's_repeat": "Al27Rh27", "nominal_diameter_nm_at_r²SCAN's_lattice": 1.33, "series": ["The wires of RhAl (CsCl type) along [111]", "Conductors' bare wires of about 1.25 nm in diameter"], "about": "The ballistic conductance counts the channels that are open along the current, with the atoms at rest. It's the most that this perfect periodic structure could pass, with ideal contacts, and isn't a resistivity: a real line conducts far less once it's longer than a mean free path, and roughness can scatter its surface's states most.", "method": "Plane-wave PAW DFT in VASP, in r²SCAN, PBEsol and RPBE, at 450 eV, with the datasets Al and Rh_pv, about 11 Å of vacuum and no dipole correction. The structure is r²SCAN's, and in PBEsol and RPBE it's scaled evenly to that method's own bulk volume, without being relaxed again. The self-consistent run, which gives the work function, has a Gaussian smearing of 0.06 eV, and k-points that span 60 Å or more. In its fixed potential we took the bands and their slopes at 39 k-points in r²SCAN, on a mesh that is 3 times as fine near the Fermi level. Our own script then continued each level linearly across its cell of that mesh, found the chemical potential at 300 K, and averaged the number of open channels over the electrons' energies. The bulk's values are calculated likewise, along the same direction. The nominal diameter and cross-section are those of a cylinder that holds the conductor's atoms at the bulk's mean volume for an atom. The excess energy is at 0 K, over as much of the bulk crystal as its atoms make. 1 fΩ m² is 10⁻¹⁵ Ω m², and one quantum is 77.5 µS.", "structure_found_by": "Of the round cuts of about this diameter through the crystal, we took the one that breaks the fewest bonds for its girth and keeps near the formula, by a count of bonds and not by DFT. It keeps r²SCAN's bulk lattice along its axis, in the shortest repeat. PBEsol relaxed all its atoms, both as cut and from a shaken start with no symmetry. The shaken one ended no lower, to within 14 meV, so r²SCAN then relaxed the other. Longer repeats and other packings weren't searched, so it needn't be the lowest form, and a real wire might reconstruct or break up. r²SCAN's relaxation has 0.1 eV of smearing, and k-points that span 40 Å or more. With those it also tried a start with parallel moments and one with mixed signs. No moment of 0.1 μB stayed that lowers the cell by 3 meV, so the final runs start with no spin.", "tests": "Our sums gave free electrons' exact conductance within 1% in one, two and three dimensions, but they can miscount at a node or a small gap, usually upwards, unless the mesh there is very fine. Several metals' bulk conductances are within about 1% of those that a second code, our DFT code, gave by another method, and CoSi's and CuAl2's within 3%. A finer mesh moved most tested bulks' by at most about 1%. In six wires, of Cu, Ru, Mo, NiAl, CoSi and NbAs, a cutoff of 600 eV, 5 Å more vacuum or denser k-points in the self-consistent run moved r²SCAN's conductance by at most 1.3%, its excess energy by 0.2% and its work function by 0.09 eV (2%). Two other settings matter more. ", "lab_check": "The conductance hasn't been checked against measurements. The work functions missed our check, on 24 clean faces of ten elements, in films of 1.5 nm or more, against Derry, Kern and Worth's recommended values (as arXiv:1902.07811 quotes them). On average r²SCAN's were 0.28 eV (5.9%) off, PBEsol's 0.20 eV (4.2%) and RPBE's 0.41 eV (8.7%), mostly too low, where our mark was 5%. Their changes between faces were 38 to 43% off, against a mark of 35%, though about 89% had the right sign.", "results": {"r²SCAN": {"ballistic_conductance_along": {"[111]": {"in_quanta_of_2e2_over_h": 6.34, "per_area_of_the_cross_section_per_fOhm_m2": 0.356, "the_bulk's_per_fOhm_m2": 0.418, "over_the_bulk's": 0.85, "quanta_with_the_chemical_potential_shifted_by_eV": {"-0.2": 5.32, "-0.1": 5.05, "+0.1": 7.2, "+0.2": 5.07}, "conductivity_over_the_bulk's_if_all_states_had_one_lifetime": 0.277}}, "density_of_states_at_the_chemical_potential_per_eV_and_atom_of_the_conductor": 0.49, "the_bulk's_density_of_states": 0.217, "work_function_eV": 4.64, "excess_energy_eV_per_atom": 0.574, "excess_energy_per_nominal_surface_J_m2": 2.31}, "PBEsol": {"lengths_scaled_by": 0.9982, "ballistic_conductance_along": {"[111]": {"in_quanta_of_2e2_over_h": 5.73, "per_area_of_the_cross_section_per_fOhm_m2": 0.322, "the_bulk's_per_fOhm_m2": 0.43, "over_the_bulk's": 0.75, "quanta_with_the_chemical_potential_shifted_by_eV": {"-0.2": 5.48, "-0.1": 5.02, "+0.1": 6.73, "+0.2": 3.97}, "conductivity_over_the_bulk's_if_all_states_had_one_lifetime": 0.239}}, "density_of_states_at_the_chemical_potential_per_eV_and_atom_of_the_conductor": 0.49, "the_bulk's_density_of_states": 0.233, "work_function_eV": 4.69, "excess_energy_eV_per_atom": 0.589, "excess_energy_per_nominal_surface_J_m2": 2.38}, "RPBE": {"lengths_scaled_by": 1.0138, "ballistic_conductance_along": {"[111]": {"in_quanta_of_2e2_over_h": 5.86, "per_area_of_the_cross_section_per_fOhm_m2": 0.319, "the_bulk's_per_fOhm_m2": 0.427, "over_the_bulk's": 0.749, "quanta_with_the_chemical_potential_shifted_by_eV": {"-0.2": 5.29, "-0.1": 5.03, "+0.1": 6.82, "+0.2": 4.26}, "conductivity_over_the_bulk's_if_all_states_had_one_lifetime": 0.245}}, "density_of_states_at_the_chemical_potential_per_eV_and_atom_of_the_conductor": 0.541, "the_bulk's_density_of_states": 0.254, "work_function_eV": 4.48, "excess_energy_eV_per_atom": 0.481, "excess_energy_per_nominal_surface_J_m2": 1.88}}, "agreement_on_the_conductance_per_area": {"[111]": {"range_across_methods_as_percent_of_their_mean": 11, "it_is": "below the bulk's in every method"}}, "inside_the_wire": {"about": "In r²SCAN. The shares of the conductance along [111] weigh each state by its projections on the atoms' spheres, which favour d orbitals.", "a_bond_joins_atoms_of_the_ideal_cut_within_A": 3.09, "percent_of_the_bulk's_bonds_lost": 19, "mean_change_in_a_bond's_length_percent": -0.9, "widest_distance_across_between_nuclei_A": 11.9, "percent_of_atoms_that_lost_a_bond": 56, "percent_of_the_conductance_on_those": 76}, "structure_in_r²SCAN": {"repeat_A": [[5.157, 0.0, 0.0]], "currents'_directions": {"[111]": [1.0, 0.0, 0.0]}, "atoms_A": [["Rh", 0.0, 5.8, 8.651], ["Al", 2.579, 5.8, 8.67], ["Al", 4.297, 4.609, 10.734], ["Rh", 1.719, 4.592, 10.743], ["Rh", 3.438, 7.008, 10.743], ["Al", 0.86, 6.991, 10.734], ["Rh", 3.438, 3.4, 8.66], ["Al", 0.86, 3.366, 8.641], ["Rh", 1.719, 8.2, 8.66], ["Al", 4.297, 8.234, 8.641], ["Rh", 1.714, 4.621, 6.618], ["Al", 4.298, 4.574, 6.559], ["Rh", 3.443, 6.979, 6.618], ["Al", 0.859, 7.026, 6.559], ["Al", 2.579, 5.8, 12.857], ["Rh", 0.0, 5.8, 12.818], ["Rh", 0.004, 2.242, 10.739], ["Al", 2.577, 2.167, 10.728], ["Al", 2.58, 9.433, 10.728], ["Rh", -0.004, 9.358, 10.739], ["Rh", 3.434, 3.421, 12.781], ["Al", 0.861, 3.393, 12.851], ["Rh", 1.723, 8.179, 12.781], ["Al", 4.296, 8.207, 12.851], ["Rh", 0.007, 2.203, 6.612], ["Al", 2.585, 2.094, 6.535], ["Rh", -0.007, 9.396, 6.612], ["Al", 2.573, 9.506, 6.535], ["Rh", 1.711, 1.028, 8.648], ["Al", 4.292, 0.907, 8.592], ["Rh", 3.446, 10.572, 8.648], ["Al", 0.865, 10.693, 8.592], ["Al", 2.579, 5.8, 4.454], ["Rh", 0.0, 5.8, 4.534], ["Rh", 1.726, 4.624, 14.878], ["Al", 4.302, 4.613, 15.011], ["Rh", 3.35, 3.439, 4.6], ["Al", 0.805, 3.412, 4.56], ["Al", 0.855, 6.987, 15.011], ["Rh", 3.431, 6.976, 14.878], ["Rh", 1.807, 8.161, 4.6], ["Al", 4.352, 8.188, 4.56], ["Rh", 1.718, 1.026, 12.802], ["Al", 4.296, 0.957, 12.842], ["Rh", 3.439, 10.574, 12.802], ["Al", 0.861, 10.643, 12.842], ["Rh", 3.525, -0.096, 10.724], ["Al", 0.912, -0.145, 10.72], ["Rh", 1.633, 11.696, 10.724], ["Al", 4.245, 11.745, 10.72], ["Rh", -0.086, 2.265, 14.813], ["Al", 2.526, 2.243, 14.857], ["Rh", 0.086, 9.335, 14.813], ["Al", 2.631, 9.357, 14.857]]}, "run_times": ["r²SCAN relaxation of a bulk crystal, in VASP, 2 runs (2 atoms): 19 to 41 s each on 16 vCPUs (AMD EPYC, Intel Xeon).", "r²SCAN bands of a bulk crystal, in VASP (2 atoms): 330 s on 16 vCPUs (AMD EPYC).", "PBEsol relaxation of a bulk crystal, in VASP, 2 runs (2 atoms): 8 to 13 s each on 16 vCPUs (AMD EPYC).", "PBEsol bands of a bulk crystal, in VASP (2 atoms): 99 s on 16 vCPUs (AMD EPYC).", "RPBE relaxation of a bulk crystal, in VASP, 2 runs (2 atoms): 7 to 17 s each on 16 vCPUs (Intel Xeon).", "RPBE bands of a bulk crystal, in VASP (2 atoms): 109 s on 16 vCPUs (AMD EPYC).", "PBEsol relaxation of a wire, in VASP, 2 runs (54 atoms): 1,750 to 1,891 s each on 32 vCPUs (AMD EPYC).", "r²SCAN relaxation of a wire, in VASP (54 atoms): 862 s on 32 vCPUs (AMD EPYC).", "r²SCAN single point of a wire, in VASP, 2 runs (54 atoms): 1,334 to 2,500 s each on 32 vCPUs (AMD EPYC, Intel Xeon).", "r²SCAN bands of a wire, in VASP (54 atoms): 6,516 s on 32 vCPUs (AMD EPYC).", "r²SCAN single point of a bulk crystal, in VASP (2 atoms): 65 s on 16 vCPUs (AMD EPYC).", "PBEsol bands of a wire, in VASP (54 atoms): 3,223 s on 32 vCPUs (AMD EPYC).", "PBEsol single point of a bulk crystal, in VASP (2 atoms): 31 s on 16 vCPUs (AMD EPYC).", "RPBE bands of a wire, in VASP (54 atoms): 5,676 s on 32 vCPUs (AMD EPYC).", "RPBE single point of a bulk crystal, in VASP (2 atoms): 30 s on 16 vCPUs (AMD EPYC)."]}